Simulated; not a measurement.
{"formula": "BiF5", "space_group": "C2/c", "property": "electric field gradients and quadrupole couplings", "method": {"name": "r²SCAN+rVV10", "program": "dft", "known_error": "In our tests on 74 crystals, 83 quadrupole couplings of various elements lay typically 10% from the measured ones, and within 25% four times in five, though small ones can be far off."}, "notes": ["The gradients are for atoms at rest. Vzz is the tensor's principal value of largest size. A coupling is the size of eQVzz/h, for the isotope's tabulated quadrupole moment Q (Stone, IAEA, INDC(NDS)-0833, 2021, and for Bi arXiv:2503.19488). A site's number counts its element's sites in the structure's order. The gradients are calculated with harder PAW data than usual, which can change the gradients at elements other than Bi by about a tenth.", "Spin–orbit coupling is left out, which can move the gradients at and beside Bi. In our tests it moved some heavy elements' by next to nothing, and Bi's in Bi₂Se₃ by over half.", "The remaining notes are on the crystal's structure and ground state.", "The gap of a halide in r²SCAN+rVV10 is typically 25 to 35% too narrow, by our tests."], "caution": "The crystal's structure or ground state is in some doubt; see the notes after the results.", "values": {"sites": {"Bi": {"Vzz_1e21_V_per_m2": 65.8, "asymmetry": 0.02, "Vzz_axis": "towards a neighbouring F", "isotope": "209Bi", "quadrupole_coupling_size_MHz": 672, "highest_NQR_line_MHz": 112}, "F1": {"Vzz_1e21_V_per_m2": 15.8, "asymmetry": 0.31}, "F2": {"Vzz_1e21_V_per_m2": 21.8, "asymmetry": 0.09}, "F3": {"Vzz_1e21_V_per_m2": 22.2, "asymmetry": 0.08}}}, "structure": {"cell": {"a": 9.681, "b": 4.891, "c": 7.96, "beta": 115.15}, "sites": [["Bi", "4a", 0, 0, 0], ["F", "4e", 0, 0.1624, 0.25], ["F", "8f", 0.0952, 0.3296, 0.9542], ["F", "8f", 0.2025, 0.1582, 0.6457]], "relaxed_in": "r²SCAN+rVV10", "starting_structure": "a calculated one from the Materials Project"}, "ground_state": {"method": "r²SCAN+rVV10", "program": "dft", "energy_above_hull_meV_per_atom": 7, "magnetic_order": "none"}, "notes_on_the_results": {"notes": ["Among the atoms of Bi, Vzz lies along 2 different directions.", "By Löwdin's projections, Bi's p orbital along the axis of Vzz holds 0.45 electrons, and the two across it 0.45 each on average. These counts move charge from anions to cations, so they compare only between sites with like neighbours, and to about 0.03 electron. In our tests an imbalance of under 0.2 electron followed the gradient poorly.", "The remaining notes are on the crystal's structure and ground state.", "The crystal's relaxation moved far from the starting structure.", "The crystal lies 7 meV per atom above another structure of this formula, a measured one (COD 1537392) in space group I4/m."]}, "run_times": {"this_property": ["r²SCAN+rVV10 single point with electric field gradients (12 atoms, 240 k-points, 800 eV cutoff): 21 s on 16 vCPUs (AMD EPYC).", "r²SCAN+rVV10 single point (12 atoms, 240 k-points): 8 s on 16 vCPUs (AMD EPYC).", "Together these used 7.7 vCPU-minutes."]}}